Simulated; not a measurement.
{"material": "Si₀.₅₃₁₂₅Ge₀.₄₆₈₇₅/Ge on Ge(110)", "family": "junctions of silicon, germanium and tin", "design": {"substrate": "Ge", "face": "110", "first": "Si0.53125Ge0.46875", "second": "Ge"}, "junction": "Si₀.₅₃₁₂₅Ge₀.₄₆₈₇₅/Ge on Ge(110)", "substrate": "Ge", "face": "110", "method": "VASP. Each layer is strained to the substrate's lattice and relaxed in r²SCAN+rVV10. Its band edges are HSE06's, plus the shift that spin–orbit coupling gives the valence edge in r²SCAN. A superlattice of the two, relaxed in r²SCAN, lines them up. An alloy's conduction edge is the centre of its lowest unfolded valley. Its valence edge comes from the centre of its cell's three top levels, split again by the standard three-band formula, with its parents' calculated splitting under this strain and the cell's own strength of spin–orbit coupling.", "check_against_measurements": {"summary": "Against 19 measured junctions on (001), the barrier for holes missed by 0.10 eV on average, which passed narrowly. Most were measured by only one laboratory each, 17 have pure silicon as one side, and only three differ in tin, by up to 10%. The four barriers for electrons all join silicon to alloys with at most 35% germanium, so those in germanium-rich or tin alloys are unchecked, as are junctions of germanium with its tin alloys, the (110) face and the gaps.", "properties": {"barrier for holes": {"bar": "met", "least_change_taken_as_resolved": "0.2 eV"}, "barrier for electrons": {"bar": "missed, with only four measured junctions against the six needed, though those were 0.05 eV off on average", "least_change_taken_as_resolved": "0.2 eV"}}}, "limits": "The atoms are at rest and the interfaces abrupt. Each layer is taken as coherent and uniform, whether or not it could be grown so. This method's gaps are mostly too small, by up to about 0.3 eV in cubic III–V compounds, 0.5 in cubic II–VI ones and 0.9 in ZnO, so it can close a narrow gap that is really open. Against the centre of the top levels in cells of 256 atoms, in r²SCAN without spin–orbit coupling, an alloy's valence edge was mostly within 0.04 eV, but up to 0.12 too low in alloys of very unlike anions, whose highest, partly localised level lay up to 0.18 above it. The small cell also mixes the valleys, so the conduction edge can lie 0.3 eV above the cell's lowest level, and is then uncertain by about 0.1.", "definition": "A barrier is the step in energy that a carrier meets in passing from the first layer into the second, as the mean of the superlattice's two interfaces. For electrons it is the second layer's conduction edge less the first's, and for holes the first layer's valence edge less the second's.", "barriers_eV": {"HSE06": {"electrons": 0.157, "holes": -0.252}, "HSE06 with spin–orbit coupling": {"electrons": 0.157, "holes": -0.33}}, "alignment_as_calculated": "of type II, with electrons in the first layer and holes in the second, whose edges lie 0.56 eV apart, though its smaller barrier is near enough to zero for the method's error to change the type", "first_layer": {"material": "Si0.53125Ge0.46875", "cell": "one special quasirandom structure of 32 atoms", "unstrained_a_by_Vegards_law_A": 5.534, "mean_strain_in_plane_percent": 2.1, "strain_along_growth_axis_percent": -1.04, "mean_tensile_stress_in_plane_GPa": 4.3, "mean_bond_lengths_A": {"Ge–Ge": 2.465, "Si–Ge": 2.424, "Si–Si": 2.385}, "band_gap_eV": {"HSE06": 0.906, "HSE06 with spin–orbit coupling": 0.889}, "HSE06_valleys_above_conduction_edge_eV": {"Δ": [0.0, 0.0, 0.04], "X": [0.14, 0.14, 0.04], "L": [0.12, 0.17, 0.48, 0.46], "Γ": [1.09]}, "splitting_of_top_two_valence_bands_from_its_parents_under_this_strain_eV": 0.218, "small_cells_own_highest_level_above_the_valence_edge_eV": 0.005, "structure_before_relaxing": {"cell_A": [[7.99, 0.0, 0.0], [0.0, 11.3, 0.0], [0.0, 0.0, 7.729]], "symbols": ["Ge", "Si", "Si", "Ge", "Si", "Ge", "Si", "Si", "Ge", "Si", "Ge", "Si", "Si", "Ge", "Ge", "Ge", "Ge", "Si", "Si", "Si", "Si", "Ge", "Si", "Ge", "Si", "Si", "Ge", "Ge", "Si", "Ge", "Ge", "Si"], "positions_A": [[0.0, 0.0, 0.966], [0.0, 1.412, 2.899], [1.998, 2.825, 2.899], [1.998, 4.238, 0.966], [0.0, 0.0, 4.831], [0.0, 1.412, 6.763], [1.998, 2.825, 6.763], [1.998, 4.238, 4.831], [0.0, 5.65, 0.966], [0.0, 7.062, 2.899], [1.998, 8.475, 2.899], [1.998, 9.888, 0.966], [0.0, 5.65, 4.831], [0.0, 7.062, 6.763], [1.998, 8.475, 6.763], [1.998, 9.888, 4.831], [3.995, 0.0, 0.966], [3.995, 1.412, 2.899], [5.993, 2.825, 2.899], [5.993, 4.238, 0.966], [3.995, 0.0, 4.831], [3.995, 1.412, 6.763], [5.993, 2.825, 6.763], [5.993, 4.238, 4.831], [3.995, 5.65, 0.966], [3.995, 7.062, 2.899], [5.993, 8.475, 2.899], [5.993, 9.888, 0.966], [3.995, 5.65, 4.831], [3.995, 7.062, 6.763], [5.993, 8.475, 6.763], [5.993, 9.888, 4.831]]}, "structure_after_relaxing": {"cell_A": [[7.99, 0.0, 0.0], [0.0, 11.3, 0.0], [0.0, 0.0, 7.745]], "symbols": ["Ge", "Si", "Si", "Ge", "Si", "Ge", "Si", "Si", "Ge", "Si", "Ge", "Si", "Si", "Ge", "Ge", "Ge", "Ge", "Si", "Si", "Si", "Si", "Ge", "Si", "Ge", "Si", "Si", "Ge", "Ge", "Si", "Ge", "Ge", "Si"], "positions_A": [[0.032, 0.011, 0.998], [-0.001, 1.452, 2.929], [2.001, 2.793, 2.946], [2.025, 4.214, 0.984], [-0.03, 0.016, 4.809], [-0.001, 1.458, 6.749], [2.002, 2.849, 6.737], [1.998, 4.247, 4.824], [-0.031, 5.616, 1.0], [0.001, 7.044, 2.934], [2.002, 8.429, 2.887], [1.998, 9.894, 0.986], [0.03, 5.62, 4.811], [0.001, 7.048, 6.747], [2.002, 8.49, 6.793], [2.001, 9.951, 4.822], [3.964, 0.01, 0.998], [3.995, 1.447, 2.934], [5.988, 2.794, 2.89], [5.966, 4.213, 0.985], [4.025, 0.015, 4.809], [3.995, 1.451, 6.745], [5.987, 2.849, 6.793], [5.993, 4.25, 4.826], [4.024, 5.617, 0.999], [3.995, 7.022, 2.91], [5.989, 8.428, 2.947], [5.993, 9.896, 0.985], [3.966, 5.618, 4.811], [3.995, 7.025, 6.773], [5.989, 8.489, 6.733], [5.989, 9.945, 4.821]]}}, "second_layer": {"material": "Ge", "cell": "four atoms", "unstrained_a_by_Vegards_law_A": 5.65, "mean_strain_in_plane_percent": 0.0, "strain_along_growth_axis_percent": -0.0, "mean_tensile_stress_in_plane_GPa": -0.1, "mean_bond_lengths_A": {"Ge–Ge": 2.447}, "band_gap_eV": {"HSE06": 0.812, "HSE06 with spin–orbit coupling": 0.716}, "HSE06_valleys_above_conduction_edge_eV": {"L": [-0.0, -0.0, 0.0, 0.0], "Γ": [0.09], "Δ": [0.24, 0.24, 0.24], "X": [0.44, 0.44, 0.44]}, "r2SCAN_splitting_of_top_two_valence_bands_eV": 0.0, "structure_before_relaxing": {"cell_A": [[3.995, 0.0, 0.0], [0.0, 5.65, 0.0], [0.0, 0.0, 3.995]], "symbols": ["Ge", "Ge", "Ge", "Ge"], "positions_A": [[0.0, 0.0, 0.999], [0.0, 1.412, 2.996], [1.998, 2.825, 2.996], [1.998, 4.238, 0.999]]}, "structure_after_relaxing": {"cell_A": [[3.995, 0.0, 0.0], [0.0, 5.65, 0.0], [0.0, 0.0, 3.995]], "symbols": ["Ge", "Ge", "Ge", "Ge"], "positions_A": [[0.0, 0.0, 0.999], [0.0, 1.412, 2.996], [1.998, 2.825, 2.996], [1.998, 4.238, 0.999]]}}, "superlattice_before_relaxing": {"cell_A": [[7.99, 0.0, 0.0], [0.0, 11.3, 0.0], [0.0, 0.0, 31.47]], "symbols": ["Ge", "Si", "Si", "Ge", "Si", "Ge", "Si", "Si", "Ge", "Si", "Ge", "Si", "Si", "Ge", "Ge", "Ge", "Ge", "Si", "Si", "Si", "Si", "Ge", "Si", "Ge", "Si", "Si", "Ge", "Ge", "Si", "Ge", "Ge", "Si", "Ge", "Si", "Si", "Ge", "Si", "Ge", "Si", "Si", "Ge", "Si", "Ge", "Si", "Si", "Ge", "Ge", "Ge", "Ge", "Si", "Si", "Si", "Si", "Ge", "Si", "Ge", "Si", "Si", "Ge", "Ge", "Si", "Ge", "Ge", "Si", "Ge", "Ge", "Ge", "Ge", "Ge", "Ge", "Ge", "Ge", "Ge", "Ge", "Ge", "Ge", "Ge", "Ge", "Ge", "Ge", "Ge", "Ge", "Ge", "Ge", "Ge", "Ge", "Ge", "Ge", "Ge", "Ge", "Ge", "Ge", "Ge", "Ge", "Ge", "Ge", "Ge", "Ge", "Ge", "Ge", "Ge", "Ge", "Ge", "Ge", "Ge", "Ge", "Ge", "Ge", "Ge", "Ge", "Ge", "Ge", "Ge", "Ge", "Ge", "Ge", "Ge", "Ge", "Ge", "Ge", "Ge", "Ge", "Ge", "Ge", "Ge", "Ge", "Ge", "Ge"], "positions_A": [[0.032, 0.011, 0.998], [7.989, 1.452, 2.929], [2.001, 2.793, 2.946], [2.025, 4.214, 0.984], [7.96, 0.016, 4.809], [7.989, 1.458, 6.749], [2.002, 2.849, 6.737], [1.998, 4.247, 4.824], [7.959, 5.616, 1.0], [0.001, 7.044, 2.934], [2.002, 8.429, 2.887], [1.998, 9.894, 0.986], [0.03, 5.62, 4.811], [0.001, 7.048, 6.747], [2.002, 8.49, 6.793], [2.001, 9.951, 4.822], [3.964, 0.01, 0.998], [3.995, 1.447, 2.934], [5.988, 2.794, 2.89], [5.966, 4.213, 0.985], [4.025, 0.015, 4.809], [3.995, 1.451, 6.745], [5.987, 2.849, 6.793], [5.993, 4.25, 4.826], [4.024, 5.617, 0.999], [3.995, 7.022, 2.91], [5.989, 8.428, 2.947], [5.993, 9.896, 0.985], [3.966, 5.618, 4.811], [3.995, 7.025, 6.773], [5.989, 8.489, 6.733], [5.989, 9.945, 4.821], [0.032, 0.011, 8.742], [7.989, 1.452, 10.674], [2.001, 2.793, 10.69], [2.025, 4.214, 8.729], [7.96, 0.016, 12.554], [7.989, 1.458, 14.494], [2.002, 2.849, 14.482], [1.998, 4.247, 12.569], [7.959, 5.616, 8.745], [0.001, 7.044, 10.679], [2.002, 8.429, 10.632], [1.998, 9.894, 8.731], [0.03, 5.62, 12.556], [0.001, 7.048, 14.492], [2.002, 8.49, 14.538], [2.001, 9.951, 12.566], [3.964, 0.01, 8.743], [3.995, 1.447, 10.679], [5.988, 2.794, 10.635], [5.966, 4.213, 8.73], [4.025, 0.015, 12.554], [3.995, 1.451, 14.49], [5.987, 2.849, 14.538], [5.993, 4.25, 12.57], [4.024, 5.617, 8.744], [3.995, 7.022, 10.655], [5.989, 8.428, 10.692], [5.993, 9.896, 8.729], [3.966, 5.618, 12.556], [3.995, 7.025, 14.517], [5.989, 8.489, 14.478], [5.989, 9.945, 12.565], [7.99, 0.0, 16.488], [7.99, 1.412, 18.486], [1.998, 2.825, 18.486], [1.998, 4.238, 16.488], [7.99, 0.0, 20.483], [7.99, 1.412, 22.481], [1.998, 2.825, 22.481], [1.998, 4.238, 20.483], [7.99, 0.0, 24.479], [7.99, 1.412, 26.476], [1.998, 2.825, 26.476], [1.998, 4.238, 24.479], [7.99, 0.0, 28.474], [7.99, 1.412, 30.471], [1.998, 2.825, 30.471], [1.998, 4.238, 28.474], [7.99, 5.65, 16.488], [7.99, 7.062, 18.486], [1.998, 8.475, 18.486], [1.998, 9.888, 16.488], [7.99, 5.65, 20.483], [7.99, 7.062, 22.481], [1.998, 8.475, 22.481], [1.998, 9.888, 20.483], [7.99, 5.65, 24.479], [7.99, 7.062, 26.476], [1.998, 8.475, 26.476], [1.998, 9.888, 24.479], [7.99, 5.65, 28.474], [7.99, 7.062, 30.471], [1.998, 8.475, 30.471], [1.998, 9.888, 28.474], [3.995, 0.0, 16.488], [3.995, 1.412, 18.486], [5.993, 2.825, 18.486], [5.993, 4.238, 16.488], [3.995, 0.0, 20.483], [3.995, 1.412, 22.481], [5.993, 2.825, 22.481], [5.993, 4.238, 20.483], [3.995, 0.0, 24.479], [3.995, 1.412, 26.476], [5.993, 2.825, 26.476], [5.993, 4.238, 24.479], [3.995, 0.0, 28.474], [3.995, 1.412, 30.471], [5.993, 2.825, 30.471], [5.993, 4.238, 28.474], [3.995, 5.65, 16.488], [3.995, 7.062, 18.486], [5.993, 8.475, 18.486], [5.993, 9.888, 16.488], [3.995, 5.65, 20.483], [3.995, 7.062, 22.481], [5.993, 8.475, 22.481], [5.993, 9.888, 20.483], [3.995, 5.65, 24.479], [3.995, 7.062, 26.476], [5.993, 8.475, 26.476], [5.993, 9.888, 24.479], [3.995, 5.65, 28.474], [3.995, 7.062, 30.471], [5.993, 8.475, 30.471], [5.993, 9.888, 28.474]]}, "superlattice_after_relaxing": {"cell_A": [[7.99, 0.0, 0.0], [0.0, 11.3, 0.0], [0.0, 0.0, 31.47]], "symbols": ["Ge", "Si", "Si", "Ge", "Si", "Ge", "Si", "Si", "Ge", "Si", "Ge", "Si", "Si", "Ge", "Ge", "Ge", "Ge", "Si", "Si", "Si", "Si", "Ge", "Si", "Ge", "Si", "Si", "Ge", "Ge", "Si", "Ge", "Ge", "Si", "Ge", "Si", "Si", "Ge", "Si", "Ge", "Si", "Si", "Ge", "Si", "Ge", "Si", "Si", "Ge", "Ge", "Ge", "Ge", "Si", "Si", "Si", "Si", "Ge", "Si", "Ge", "Si", "Si", "Ge", "Ge", "Si", "Ge", "Ge", "Si", "Ge", "Ge", "Ge", "Ge", "Ge", "Ge", "Ge", "Ge", "Ge", "Ge", "Ge", "Ge", "Ge", "Ge", "Ge", "Ge", "Ge", "Ge", "Ge", "Ge", "Ge", "Ge", "Ge", "Ge", "Ge", "Ge", "Ge", "Ge", "Ge", "Ge", "Ge", "Ge", "Ge", "Ge", "Ge", "Ge", "Ge", "Ge", "Ge", "Ge", "Ge", "Ge", "Ge", "Ge", "Ge", "Ge", "Ge", "Ge", "Ge", "Ge", "Ge", "Ge", "Ge", "Ge", "Ge", "Ge", "Ge", "Ge", "Ge", "Ge", "Ge", "Ge", "Ge", "Ge"], "positions_A": [[0.032, -0.006, 1.009], [7.989, 1.454, 2.929], [2.001, 2.791, 2.958], [2.026, 4.235, 1.023], [7.96, 0.021, 4.809], [7.989, 1.461, 6.749], [2.002, 2.849, 6.741], [1.999, 4.245, 4.832], [7.96, 5.62, 1.013], [0.001, 7.048, 2.942], [2.002, 8.427, 2.885], [1.998, 9.886, 0.977], [0.031, 5.616, 4.812], [0.001, 7.049, 6.744], [2.002, 8.492, 6.786], [2.002, 9.956, 4.815], [3.964, -0.006, 1.008], [3.996, 1.449, 2.933], [5.988, 2.794, 2.892], [5.965, 4.232, 1.011], [4.026, 0.019, 4.808], [3.996, 1.454, 6.745], [5.988, 2.85, 6.792], [5.992, 4.249, 4.827], [4.024, 5.621, 1.019], [3.996, 7.026, 2.921], [5.99, 8.427, 2.954], [5.993, 9.89, 0.987], [3.965, 5.615, 4.813], [3.996, 7.027, 6.768], [5.989, 8.491, 6.731], [5.989, 9.952, 4.821], [0.033, 0.012, 8.741], [7.989, 1.459, 10.667], [2.002, 2.796, 10.686], [2.026, 4.216, 8.728], [7.961, 0.019, 12.539], [7.989, 1.453, 14.479], [1.997, 2.841, 14.472], [1.998, 4.246, 12.564], [7.959, 5.616, 8.741], [0.001, 7.043, 10.675], [2.002, 8.427, 10.625], [1.998, 9.895, 8.725], [0.029, 5.615, 12.548], [0.001, 7.055, 14.473], [1.998, 8.485, 14.507], [2.0, 9.959, 12.553], [3.963, 0.012, 8.743], [3.995, 1.451, 10.675], [5.988, 2.795, 10.621], [5.965, 4.215, 8.722], [4.025, 0.018, 12.548], [3.997, 1.456, 14.483], [5.993, 2.83, 14.5], [5.993, 4.25, 12.553], [4.025, 5.617, 8.735], [3.996, 7.02, 10.643], [5.989, 8.427, 10.695], [5.993, 9.897, 8.731], [3.967, 5.613, 12.538], [3.995, 7.055, 14.465], [5.993, 8.498, 14.476], [5.991, 9.954, 12.563], [7.991, 0.02, 16.479], [7.991, 1.414, 18.487], [1.998, 2.829, 18.472], [1.997, 4.215, 16.447], [7.991, -0.002, 20.483], [7.99, 1.411, 22.482], [1.998, 2.826, 22.475], [1.997, 4.239, 20.474], [7.99, 0.0, 24.482], [7.99, 1.407, 26.486], [1.997, 2.824, 26.481], [1.997, 4.234, 24.479], [7.989, -0.001, 28.489], [7.99, 1.42, 30.486], [2.002, 2.833, 30.479], [1.998, 4.239, 28.478], [7.989, 5.642, 16.474], [7.99, 7.056, 18.475], [1.997, 8.475, 18.488], [1.998, 9.898, 16.498], [7.99, 5.653, 20.481], [7.99, 7.06, 22.483], [1.997, 8.473, 22.489], [1.998, 9.882, 20.489], [7.99, 5.648, 24.482], [7.99, 7.061, 26.48], [1.997, 8.475, 26.485], [1.998, 9.887, 24.486], [7.991, 5.653, 28.482], [7.991, 7.053, 30.489], [2.003, 8.48, 30.505], [1.999, 9.878, 28.49], [3.994, 0.02, 16.48], [3.995, 1.414, 18.488], [5.993, 2.827, 18.481], [5.993, 4.215, 16.461], [3.994, -0.002, 20.483], [3.995, 1.411, 22.481], [5.992, 2.825, 22.482], [5.993, 4.238, 20.481], [3.995, 0.001, 24.481], [3.995, 1.41, 26.482], [5.993, 2.824, 26.491], [5.993, 4.234, 24.486], [3.996, -0.003, 28.479], [3.994, 1.409, 30.477], [5.986, 2.845, 30.511], [5.992, 4.237, 28.493], [3.997, 5.642, 16.469], [3.995, 7.056, 18.473], [5.993, 8.476, 18.478], [5.993, 9.896, 16.485], [3.995, 5.653, 20.481], [3.995, 7.06, 22.485], [5.992, 8.474, 22.482], [5.992, 9.883, 20.482], [3.995, 5.648, 24.488], [3.995, 7.062, 26.489], [5.993, 8.475, 26.475], [5.992, 9.887, 24.478], [3.994, 5.654, 28.494], [3.996, 7.029, 30.525], [5.988, 8.465, 30.473], [5.991, 9.879, 28.476]]}, "run_times": ["r²SCAN+rVV10 relaxation of a strained layer in VASP, 2 runs (4 to 32 atoms): 65 to 1,137 s each on 16 vCPUs (AMD EPYC, Intel Xeon).", "r²SCAN and HSE06 levels of a strained layer in VASP, 2 runs (4 to 32 atoms): 246 to 1,705 s each on 16 vCPUs (Intel Xeon).", "r²SCAN levels of a strained layer, without and with spin–orbit coupling, in VASP, 2 runs (4 to 32 atoms): 62 to 454 s each on 16 vCPUs (AMD EPYC, Intel Xeon).", "r²SCAN relaxation of the superlattice in VASP (128 atoms): 2,396 s on 60 vCPUs (AMD EPYC)."]}